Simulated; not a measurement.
{"formula": "PdPt4Ag4", "space_group": "I4/mmm", "property": "Bader charges", "method": {"name": "r²SCAN, with Bader's analysis of the density", "program": "our DFT code", "known_error": "In our tests on over 100 crystals, our DFT code's and VASP's mean charges of an element differed by 0.01 e in the median, and by about 0.3 e at most, in perchlorates, where our DFT code's match a calculation with all the electrons."}, "notes": ["A Bader charge is not an oxidation state: in a salt it's usually smaller, and in an alloy it also counts how the atoms share the space.", "Our own script averages the atoms' charges, and gives any maximum of the density on a bond between two like atoms of a non-metal or metalloid to those atoms.", "Electrons between the atoms, as in an electride, count as an atom's unless the density has a maximum there.", "The values leave out spin–orbit coupling."], "structure": {"cell": {"a": 8.485, "c": 4.009}, "sites": [["Pd", "2a", 0, 0, 0], ["Pt", "8i", 0.3401, 0, 0], ["Ag", "8h", 0.334, 0.334, 0]], "relaxed_in": "r²SCAN", "starting_structure": "a calculated one from the Alexandria database"}, "values": {"mean_charges_e": {"Pd": -0.06, "Pt": -0.21, "Ag": 0.22}, "mean_basin_volumes_Å3": {"Pd": 16.0, "Pt": 17.3, "Ag": 14.8}}, "ground_state": {"method": "r²SCAN", "program": "our DFT code", "energy_above_hull_meV_per_atom": 85, "magnetic_order": "none"}, "run_times": {"this_property": ["Our DFT code, r²SCAN single point with Bader charges (9 atoms, 648 k-points): 17 s on 4 vCPUs (AMD EPYC)."]}}